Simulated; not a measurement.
{"material": "ZrNbP", "space_group": "Pnma (62)", "method": "Plane-wave PAW DFT in our DFT code, on a perfect, fully ordered crystal, which may really be disordered, or stable only at another pressure or temperature. The main method, r²SCAN, relaxed it at 0 K within its space group, and searched its primitive cell for a lower electronic or magnetic state. Its Fermi surface is in r²SCAN, PBEsol, LAK (the meta-GGA of Lebeda, Aschebrock and Kümmel), HSE06 and r²SCAN with spin–orbit coupling, all from that structure and any moments, with no further search. Spin–orbit coupling is left out unless it's named. The interpolated bands were cut into sheets at a row of energies, for a thermal mean at 295 K, and Chambers's formula was summed over the electrons' semiclassical orbits on them, without magnetic breakdown. Except in any section on phonons, the scattering isn't calculated. Every state is assumed to have either the same mean free path λ or the same relaxation time, whose size then cancels from the weak-field Hall coefficient. In r²SCAN with spin–orbit coupling the sheets are the program's coarser ones, since the run with the usual ones failed. The Hall tensors for assumed scattering in r²SCAN with spin–orbit coupling, at 295 K, and any bands' parts of them, come instead from further runs, in which our own code summed the weak-field limit of Chambers's formula over the sheets' triangles, with no orbits. Those sheets were cut at the usual accuracy, though in r²SCAN with spin–orbit coupling without the program's optional refinement.", "definitions": "The Hall tensor R is that of E = (R B) × J, and is negative for electrons. Its mean is a third of its trace. The Hall density is 1/|eR|, from that mean, and counts the carriers only for a single round pocket. ρλ is the resistivity times an equal path, and its mean is that of the mean conductivity. The Hall mobility is the size of the mean R over the mean resistivity, so in an anisotropic metal it mixes directions. It's left out where the anisotropy is extreme, or puts it above the mobility for every choice of axes. The ballistic conductance is per area of the named plane. x lies along a, y in the plane of a and b, and z at right angles to both.", "tests": "Our tests, as shares of a Hall tensor's largest component (or of 0.5e-10 m³/C, if that is more), for assumed scattering: in the main method, finer meshes and sheets moved about 4,000 metals' tensors at 0 K by a median 0.3%, about one in 100 by over 10%, and the worst by 56%. Our own sum over the triangles stands in for the orbits where the usual sheets failed, where ρλ differs over tenfold between directions, or where the tensors at 0 and 295 K lie very far apart. In PBEsol, VASP with BoltzTraP2 repeated 131 cells of up to 8 atoms within a median 2.5% for equal paths and 5% for equal times, though a tenth were over about 20% off, and the worst 73%. The finer settings moved the mean transverse magnetoresistance at 100 T nm by a median 0.3% of itself and up to 20%, where it's over 0.001%. HSE06's k-mesh is twice as coarse as the others', and neither it nor the phonons' meshes were tested.", "lab_check": "Our Hall coefficients missed their lab check, which was fixed beforehand for equal paths. In 15 nonmagnetic compounds at room temperature, two of them silicides and none an aluminide, the main method's differed from the measured ones by a median 59%, with one sign wrong, and 5 of 14 elements' signs were wrong too. For equal times the compounds' differed by 57%, with no sign wrong. With the phonons' own scattering they differed by 39%, with no sign wrong, in the 14 that gave a value. Most of the measurements are of films or were read off figures, and three doubtful ones were left out. Other studies of three of our worst misses, which we looked for only afterwards, differ from those used by up to tenfold and lie nearer to ours, so these figures may overstate our errors up to twofold.", "series": ["Crystals in Pnma with 4 Nb, 4 P and 4 X in the primitive cell: Hall coefficients", "Crystals in Pnma with 4 P, 4 Zr and 4 X in the primitive cell: Hall coefficients"], "doubts": ["Some of these results are doubtful; see the notes after them."], "with_the_phonons'_scattering": "Its phonons weren't calculated, so its stability is unchecked too.", "Hall_coefficient_at_295_K_for_assumed_scattering_1e-10_m3_C": {"r²SCAN": {"equal_mean_free_paths": {"field along a": -3.1, "field along b": -2.3, "field along c": -6.99, "mean": -4.13}, "equal_relaxation_times": {"field along a": -2.86, "field along b": -6.99, "field along c": -8.26, "mean": -6.03}}, "PBEsol": {"equal_mean_free_paths": {"field along a": -2.52, "field along b": -3.24, "field along c": -6.56, "mean": -4.11}, "equal_relaxation_times": {"field along a": -2.68, "field along b": -6.71, "field along c": -7.35, "mean": -5.58}}, "LAK": {"equal_mean_free_paths": {"field along a": -3.64, "field along b": -1.81, "field along c": -6.82, "mean": -4.09}, "equal_relaxation_times": {"field along a": -3.17, "field along b": -7.35, "field along c": -8.48, "mean": -6.33}}, "HSE06": {"equal_mean_free_paths": {"field along a": -4.51, "field along b": -1.17, "field along c": -5.62, "mean": -3.77}, "equal_relaxation_times": {"field along a": -3.71, "field along b": -7.07, "field along c": -7.8, "mean": -6.19}}, "r²SCAN with spin–orbit coupling": {"equal_mean_free_paths": {"field along a": -2.73, "field along b": -2.35, "field along c": -7.58, "mean": -4.22}, "equal_relaxation_times": {"field along a": -2.61, "field along b": -7.72, "field along c": -8.69, "mean": -6.34}}}, "its_mean_for_equal_paths": {"sign": "All 5 methods with a value have it negative, though they share that assumption.", "range_across_methods_1e-10_m3_C": 0.45, "as_percent_of_their_mean_size": 11.0}, "from_that_mean": {"r²SCAN": {"sign": "as of electrons", "Hall_density_1e22_per_cm3": 1.51, "Hall_density_per_atom": 0.258, "Hall_mobility_for_each_nm_of_path_cm2_V_s": 2.12}, "PBEsol": {"sign": "as of electrons", "Hall_density_1e22_per_cm3": 1.52, "Hall_density_per_atom": 0.26, "Hall_mobility_for_each_nm_of_path_cm2_V_s": 2.26}, "LAK": {"sign": "as of electrons", "Hall_density_1e22_per_cm3": 1.53, "Hall_density_per_atom": 0.261, "Hall_mobility_for_each_nm_of_path_cm2_V_s": 2.03}, "HSE06": {"sign": "as of electrons", "Hall_density_1e22_per_cm3": 1.66, "Hall_density_per_atom": 0.283, "Hall_mobility_for_each_nm_of_path_cm2_V_s": 1.82}, "r²SCAN with spin–orbit coupling": {"sign": "as of electrons", "Hall_density_1e22_per_cm3": 1.48, "Hall_density_per_atom": 0.253, "Hall_mobility_for_each_nm_of_path_cm2_V_s": 2.09}}, "by_band_in_r²SCAN_for_equal_paths": {"about": "The bands near the Fermi level, upwards in energy, but for those with next to no part. Two that a screw axis sticks together on a face of the zone count as one.", "bands": [{"percent_of_the_conductivity": 49.9, "part_of_the_mean_Hall_coefficient_1e-10_m3_C": 6.88}, {"percent_of_the_conductivity": 47.4, "part_of_the_mean_Hall_coefficient_1e-10_m3_C": -10.1}, {"percent_of_the_conductivity": 2.8, "part_of_the_mean_Hall_coefficient_1e-10_m3_C": -0.938}]}, "magnetoresistance": {"about": "The rise of the resistivity in a field, in % and to no finer than 0.001, for equal paths. It depends only on the field times the path. A mean is over fields and currents along x, y and z. These values have no lab check.", "transverse_mean": {"r²SCAN": {"100 T nm": 3.5, "1000 T nm": 91.0}, "PBEsol": {"100 T nm": 3.3, "1000 T nm": 83.0}, "LAK": {"100 T nm": 3.5, "1000 T nm": 96.0}, "HSE06": {"100 T nm": 3.6, "1000 T nm": 100.0}, "r²SCAN with spin–orbit coupling": {"100 T nm": 4.0, "1000 T nm": 91.0}}, "longitudinal_mean": {"r²SCAN": {"100 T nm": 1.4, "1000 T nm": 24.0}, "PBEsol": {"100 T nm": 1.4, "1000 T nm": 24.0}, "LAK": {"100 T nm": 1.4, "1000 T nm": 24.0}, "HSE06": {"100 T nm": 1.5, "1000 T nm": 24.0}, "r²SCAN with spin–orbit coupling": {"100 T nm": 1.2, "1000 T nm": 19.0}}, "in_r²SCAN_at_100_T_nm": {"field along x": {"current along x": 1.5, "current along y": 4.0, "current along z": 2.3}, "field along y": {"current along x": 3.4, "current along y": 1.6, "current along z": 2.9}, "field along z": {"current along x": 3.6, "current along y": 4.6, "current along z": 1.2}}}, "Fermi_surface": {"r²SCAN": {"rho_lambda_1e-16_ohm_m2": {"along a": 17.7, "along b": 22.7, "along c": 18.5, "mean": 19.4}, "mean_speed_1e5_m_s": 4.25, "ballistic_conductance_1e15_S_m2": {"(001)": 0.398, "(100)": 0.407, "(010)": 0.351, "(110)": 0.366, "(101)": 0.406, "(011)": 0.356, "(111)": 0.369}}, "PBEsol": {"rho_lambda_1e-16_ohm_m2": {"along a": 16.7, "along b": 21.0, "along c": 17.4, "mean": 18.2}, "mean_speed_1e5_m_s": 3.96, "ballistic_conductance_1e15_S_m2": {"(001)": 0.425, "(100)": 0.432, "(010)": 0.378, "(110)": 0.394, "(101)": 0.434, "(011)": 0.382, "(111)": 0.395}}, "LAK": {"rho_lambda_1e-16_ohm_m2": {"along a": 18.2, "along b": 24.0, "along c": 19.1, "mean": 20.2}, "mean_speed_1e5_m_s": 4.37, "ballistic_conductance_1e15_S_m2": {"(001)": 0.384, "(100)": 0.395, "(010)": 0.334, "(110)": 0.35, "(101)": 0.393, "(011)": 0.341, "(111)": 0.353}}, "HSE06": {"rho_lambda_1e-16_ohm_m2": {"along a": 18.4, "along b": 25.4, "along c": 19.6, "mean": 20.7}, "mean_speed_1e5_m_s": 4.88, "ballistic_conductance_1e15_S_m2": {"(001)": 0.375, "(100)": 0.388, "(010)": 0.318, "(110)": 0.337, "(101)": 0.385, "(011)": 0.327, "(111)": 0.341}}, "r²SCAN with spin–orbit coupling": {"rho_lambda_1e-16_ohm_m2": {"along a": 18.3, "along b": 23.5, "along c": 19.3, "mean": 20.1}, "mean_speed_1e5_m_s": 4.12, "ballistic_conductance_1e15_S_m2": {"(001)": 0.379, "(100)": 0.392, "(010)": 0.337, "(110)": 0.353, "(101)": 0.392, "(011)": 0.343, "(111)": 0.356}}}, "at_0_K": {"Hall_coefficient_1e-10_m3_C": {"r²SCAN": {"equal_mean_free_paths": {"field along a": -3.61, "field along b": -2.32, "field along c": -7.3, "mean": -4.41}, "equal_relaxation_times": {"field along a": -3.09, "field along b": -6.62, "field along c": -7.97, "mean": -5.9}}}, "largest_change_of_a_component_with_finer_meshes_and_sheets_in_r²SCAN": {"equal_mean_free_paths": {"1e-10_m3_C": 0.007, "percent_of_the_largest_component": 0.1}, "equal_relaxation_times": {"1e-10_m3_C": 0.019, "percent_of_the_largest_component": 0.2}}}, "copper_calculated_likewise": {"Hall_coefficient_at_295_K_1e-10_m3_C": {"with_the_phonons'_scattering": {"r²SCAN": -0.399, "PBEsol": -0.389, "RPBE": -0.477}, "equal_mean_free_paths": {"r²SCAN": -0.357, "PBEsol": -0.358, "LAK": -0.35, "HSE06": -0.375}, "equal_relaxation_times": {"r²SCAN": -0.452, "PBEsol": -0.453, "LAK": -0.444, "HSE06": -0.472}}, "transverse_magnetoresistance_at_100_T_nm_percent": {"r²SCAN": 0.027, "PBEsol": 0.027, "LAK": 0.027, "HSE06": 0.028}}, "structure_in_r²SCAN": {"conventional_cell": {"lengths_A": [6.8961, 3.5749, 8.3207], "angles_deg": [90.0, 90.0, 90.0]}, "primitive_vectors_A": [[6.8961, 0.0, 0.0], [0.0, 3.5749, 0.0], [0.0, 0.0, 8.3207]], "fractional_sites": [["Zr", 0.0359, 0.25, 0.1686], ["Zr", 0.4641, 0.75, 0.6686], ["Zr", 0.9641, 0.75, 0.8314], ["Zr", 0.5359, 0.25, 0.3314], ["Nb", 0.1381, 0.25, 0.5595], ["Nb", 0.3619, 0.75, 0.0595], ["Nb", 0.8619, 0.75, 0.4405], ["Nb", 0.6381, 0.25, 0.9405], ["P", 0.2603, 0.25, 0.8579], ["P", 0.2397, 0.75, 0.3579], ["P", 0.7397, 0.75, 0.1421], ["P", 0.7603, 0.25, 0.6421]]}, "notes_on_the_results": {"doubts": ["In r²SCAN its bands' parts of the mean Hall coefficient for equal paths nearly cancel, so unequal scattering could change even its sign."]}, "run_times": ["r²SCAN relaxation of the crystal, with a search for lower electronic states, in our DFT code (12 atoms): 379 s on 32 vCPUs (Intel Xeon).", "r²SCAN Fermi sheets at 295 K, with their orbits in a magnetic field, in our DFT code (12 atoms): 478 s on 16 vCPUs (Intel Xeon).", "r²SCAN Fermi sheets at 0 K, with their orbits in a magnetic field, in our DFT code, 2 runs (12 atoms): 74 to 116 s each on 16 vCPUs (Intel Xeon).", "PBEsol Fermi sheets at 295 K, with their orbits in a magnetic field, in our DFT code (12 atoms): 175 s on 16 vCPUs (AMD EPYC).", "LAK Fermi sheets at 295 K, with their orbits in a magnetic field, in our DFT code (12 atoms): 232 s on 16 vCPUs (AMD EPYC).", "HSE06 Fermi sheets at 295 K, with their orbits in a magnetic field, in our DFT code (12 atoms): 251 s on 16 vCPUs (AMD EPYC).", "r²SCAN with spin–orbit coupling Fermi sheets at 295 K, with their orbits in a magnetic field, in our DFT code, in which at least one calculation stopped for want of memory: 421 s on 16 vCPUs (Intel Xeon).", "r²SCAN with spin–orbit coupling Fermi sheets at 295 K, with their orbits in a magnetic field, in our DFT code (12 atoms): 263 s on 16 vCPUs (Intel Xeon).", "r²SCAN with spin–orbit coupling Fermi sheets at 295 K, for the sum over their triangles, in our DFT code (12 atoms): 115 s on 16 vCPUs (AMD EPYC)."]}